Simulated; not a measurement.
{"formula": "SrAcPd2", "space_group": "Amm2", "property": "Bader charges", "method": {"name": "r²SCAN, with Bader's analysis of the density", "program": "our DFT code", "known_error": "In our tests on over 100 crystals, our DFT code's and VASP's mean charges of an element differed by 0.01 e in the median, and by about 0.3 e at most, in perchlorates, where our DFT code's match a calculation with all the electrons."}, "notes": ["A Bader charge is not an oxidation state: in a salt it's usually smaller, and in an alloy it also counts how the atoms share the space.", "Our own script averages the atoms' charges, and gives any maximum of the density on a bond between two like atoms of a non-metal or metalloid to those atoms.", "Electrons between the atoms, as in an electride, count as an atom's unless the density has a maximum there.", "The values leave out spin–orbit coupling."], "structure": {"cell": {"a": 4.604, "b": 4.173, "c": 11.539}, "sites": [["Sr", "2a", 0, 0, 0], ["Ac", "2b", 0.5, 0, 0.2723], ["Pd", "2a", 0, 0, 0.7188], ["Pd", "2b", 0.5, 0, 0.5619]], "relaxed_in": "r²SCAN", "starting_structure": "a calculated one from the Alexandria database"}, "values": {"mean_charges_e": {"Sr": 1.3, "Ac": 1.49, "Pd": -1.39}, "mean_basin_volumes_Å3": {"Sr": 20.1, "Ac": 28.4, "Pd": 31.2}}, "ground_state": {"method": "r²SCAN", "program": "our DFT code", "energy_above_hull_meV_per_atom": 0, "magnetic_order": "none"}, "run_times": {"this_property": ["Our DFT code, r²SCAN single point with Bader charges (4 atoms, 1,920 k-points): 48 s on 4 vCPUs (AMD EPYC)."]}}